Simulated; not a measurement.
{"formula": "K4HCl3", "space_group": "Cmmm", "property": "relaxed structure and formation energy", "method": {"name": "r²SCAN+rVV10", "program": "dft"}, "notes": ["A learned potential took the relaxation's first steps, and DFT finished it. No distortion of lower symmetry was looked for, except any that an order of spins or orbitals brings, so the crystal may be unstable against one.", "The hull is built from a list of measured and predicted phases of these elements, in the same method. Most of those were relaxed by a learned potential and then loosely by DFT, which in a few left the potential's cell as it was.", "A label such as K1 counts that element's sites, in the structure's order.", "The formation energy is relative to bcc K, H₂ molecules and Cl₂ molecules.", "Our list of phases has no other structure of this formula, so none was compared.", "The gap in r²SCAN+rVV10 is typically 20 to 30% too narrow, by our tests."], "values": {"formation_energy_eV_per_atom": -1.779, "energy_above_hull_meV_per_atom": 15, "cohesive_energy_eV_per_atom": 3.02, "band_gap_eV": 4.46, "gap_is_direct": false, "least_direct_gap_eV": 4.61, "density_g_per_cm3": 1.9, "volume_Å3_per_atom": 28.83, "magnetic_order": "none", "dimensions_of_bonding": 3, "is_polar": false, "nearest_neighbours_Å": {"K–H": 2.98, "K–Cl": 3.07}, "neighbours": {"K1": "2 H at 2.99 Å and 4 Cl (2 at 3.07 and 2 at 3.14 Å) [KH₂Cl₄ octahedron, uneven bonds]", "K2": "1 H at 2.98 Å and 5 Cl (4 at 3.07 and 1 at 3.15 Å) [KHCl₅ octahedron, uneven bonds]", "H": "6 K (2 at 2.98 and 4 at 2.99 Å)", "Cl1": "6 K (4 at 3.14 and 2 at 3.15 Å)", "Cl2": "6 K at 3.07 Å"}, "lowest_mixture_of_other_formulas": [{"formula": "KCl", "space_group": "Fm-3m", "share_of_atoms": 0.75, "formation_energy_eV_per_atom": -2.288, "structure_is_from": "the Materials Project"}, {"formula": "KH", "space_group": "Fm-3m", "share_of_atoms": 0.25, "formation_energy_eV_per_atom": -0.309, "structure_is_from": "the Materials Project"}], "energy_above_that_mixture_meV_per_atom": 15}, "structure": {"cell": {"a": 8.683, "b": 12.26, "c": 4.333}, "sites": [["K", "4g", 0.2624, 0, 0], ["K", "4j", 0, 0.2572, 0.5], ["H", "2c", 0.5, 0, 0.5], ["Cl", "2d", 0, 0, 0.5], ["Cl", "4e", 0.25, 0.25, 0]], "relaxed_in": "r²SCAN+rVV10", "before_relaxation": {"source": "a calculated one from the Alexandria database", "space_group": "Cmmm", "cell": {"a": 8.864, "b": 12.498, "c": 4.415}, "sites": [["K", "4g", 0.2616, 0, 0], ["K", "4j", 0, 0.2572, 0.5], ["H", "2c", 0.5, 0, 0.5], ["Cl", "2d", 0, 0, 0.5], ["Cl", "4e", 0.25, 0.25, 0]]}}, "notes_on_the_results": {"notes": ["The relaxed crystal is itself among the listed phases, one from Alexandria.", "No moments survive from a start with parallel spins.", "The band gap is indirect, from the zone-boundary point k = (0, 0, 0.5) to the zone-boundary point k = (0.5, 0.5, 0). The least direct gap lies at the zone-boundary point k = (0, 0, 0.5). Here k is in the reciprocal axes of the conventional cell."], "on_the_method": {"known_error": "On compounds with a large volume per atom in our tests, it missed measured formation enthalpies by 0.06 eV per atom and volumes by 1.7% on average. Its competing phases and elements may have used any of our builds. Put on one zero, their energies agreed within 0.13 meV per atom in nine of ten, but about one magnetic run in fifty ended in another state."}}, "run_times": {"relaxation_and_ground_state": ["The learned potential PET-MAD, first guess at the structure, which DFT may not use (8 atoms): 13 s on 4 vCPUs (Intel Xeon).", "r²SCAN+rVV10 single point (8 atoms, 54 k-points, spin-polarised): 9 s on 4 vCPUs (Intel Xeon).", "r²SCAN+rVV10 relaxation (8 atoms, 54 k-points, 5 steps): 7 s on 4 vCPUs (AMD EPYC).", "r²SCAN+rVV10 relaxation (8 atoms, 180 k-points, 2 steps): 4 s on 16 vCPUs (Intel Xeon).", "r²SCAN+rVV10 single point with band energies, 2 runs (8 atoms, 54 k-points): 6 s (bands at 42 k-points) and 9 s (bands at 73 k-points) on 4 vCPUs.", "Together these used 4.0 vCPU-minutes."]}}